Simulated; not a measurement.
{"material": "amorphous SiO₂/largely crystalline HfO₂ with an oxide layer of 50% Dy and 50% Li", "family": "dipole layers between amorphous silica and largely crystalline hafnia", "design": {"dopant": "Li", "codopant": "Dy", "share": 50}, "added_cations_1e14_per_cm2": {"Dy": 3.63, "Li": 3.63}, "method": "Learned potentials made this structure. NEP89 quenched the two films, and PET-MAD relaxed them, and then, with every mass set to 25 u, melted the middle of the stack at 5000 K, held it at 3200 K for 4.5 ps, cooled it to 1400 K in 9 ps and then to 100 K, and relaxed it. r²SCAN in our DFT code at 500 eV (PAW, Γ point, dipole correction) then relaxed it for up to 12 steps, towards 0.12 eV/Å. Atoms tagged 0 stayed where the potentials put them, and those tagged 2 moved as one body. The undoped stacks' and crystalline oxides' values were calculated beforehand in our DFT code, with the same PAW files. A threshold shift is the vacuum step of a blank, which is the same stack with a layer of HfO₂, less this stack's. The learned potential is poor for open 4f shells, so it melted Y in place of Dy, and only the DFT relaxation tells the two apart. There Dy is trivalent, with its 4f electrons held in the core, so their levels are left out of the gap.", "check_against_measurements": "This method missed its check: for six elements, differences between mean shifts were 0.32 V off, where 0.25 was allowed and predicting no change gives 0.44. That supports a large change's direction, and not its size. The other quantities are unchecked. Measured with Dy alone, in other stacks: about −0.25 V from a 1 nm cap, of which an unknown share reached the interface (Van Elshocht et al., Journal of Vacuum Science and Technology B 27, 209, 2009). No measured shift was compared for Li.", "limits": "There is no silicon channel, gate metal or fixed charge, and the layer was put at the interface by hand. The potentials have no explicit long-range electrostatics. PET-MAD's energies favour large dipoles more than r²SCAN's do, so it probably exaggerates differences between layers. The slab's free faces can set its gap. The melt's height is fixed by an assumed volume for each oxide, which the added thickness mostly repeats.", "note": "This is one small glass. Its step scatters from glass to glass by 0.6 to 1.2 V, depending on the layer, so only the mean of many is a prediction. A state's shares are as our DFT code divides it among the atoms, and another division would give other shares.", "caution": "Some of these results are doubtful; see the notes after them.", "zero_of_the_shifts": "The blank only adds HfO₂ to HfO₂, which should shift nothing, yet its vacuum step lies 0.26 ± 0.05 V from that of the stack with no layer, for an unknown cause. So the zero of these shifts is unsure by about that much, and those from the blank were mostly more negative than the measured ones.", "threshold_shift_of_all_cells_V": {"mean": -0.614, "standard_error": 0.071, "cells": 128, "mean_from_the_stack_with_no_layer": -0.349}, "r2SCAN": {"vacuum_step_hafnia_less_silica_eV": -0.046, "slab_gap_eV": 3.835, "highest_filled_state_shares": {"O": 0.95, "Si": 0.0, "Hf": 0.03, "Li": 0.01, "Dy": 0.01}, "lowest_empty_state_shares": {"O": 0.6, "Si": 0.38, "Hf": 0.0, "Li": 0.01, "Dy": 0.01}, "threshold_shift_V": -1.572, "largest_force_left_eV_per_angstrom": 0.093, "dopants": {"Dy": {"effective_coordination_number": 5.16, "oxygen_bond_angstrom": 2.263, "share_of_its_oxygens_on_Si": 0.47, "share_of_its_oxygens_on_Hf": 0.68}, "Li": {"effective_coordination_number": 3.02, "oxygen_bond_angstrom": 1.915, "share_of_its_oxygens_on_Si": 0.64, "share_of_its_oxygens_on_Hf": 0.5}}, "Si_O_Si_bridges": 39, "oxygens_on_one_Si": 18, "O_O_bonds": 0}, "structure_from_the_learned_potentials": {"cell_angstrom": [10.5, 10.5, 29.0], "elements": "O O O O O O Si Si O Si Si O Si Si O O O Si O O O O O Si O Si O O O O O O Si O O Si Si Si O Si O O O O Si O O O Si O O Si Si Si O Si O O O Si O Si O O O Si O O O Si O O O Hf O Hf O O Hf O O O O O Hf Hf O O O O O O Hf O Hf O O O O Hf O O O O O O Hf Hf Hf Hf O O Hf O O O Hf Hf O O O Hf O O O Hf Hf Hf O Hf O O O Hf Hf O O Hf O O O O O Hf O Li Dy Li Li O O O Dy O Dy O Dy O O Li", "tags": "0100101101011100000011111000011001011101100101010000111000100011111111112112211222121222121121121111222111121211222221222121222221211211121121111111111111111111", "positions_angstrom": [[6.141, 8.973, 7.692], [8.323, 1.886, 13.174], [9.391, 1.949, 9.452], [10.166, 5.298, 6.646], [1.051, 8.077, 10.428], [6.963, 2.756, 8.805], [8.359, 3.221, 9.595], [6.495, 7.86, 17.703], [1.742, 6.793, 5.874], [4.431, 8.728, 10.832], [8.683, 5.002, 7.252], [8.826, 0.142, 11.465], [8.658, 0.309, 13.083], [0.27, 2.388, 16.885], [5.403, 3.307, 6.847], [3.148, 7.397, 8.051], [1.824, 9.548, 8.375], [3.17, 6.574, 6.646], [3.683, 3.306, 8.825], [4.172, 9.455, 9.441], [5.622, 9.549, 11.574], [5.149, 0.201, 13.985], [8.175, 7.088, 12.666], [3.866, 2.959, 10.433], [4.996, 1.965, 10.78], [0.199, 6.823, 6.396], [8.494, 9.266, 6.968], [4.538, 7.1, 5.918], [6.724, 8.22, 5.397], [2.462, 2.62, 11.259], [1.958, 1.031, 13.539], [7.877, 6.436, 7.031], [0.592, 8.653, 8.962], [9.283, 4.337, 13.55], [10.077, 9.801, 9.446], [9.068, 0.409, 9.922], [1.528, 9.117, 11.627], [5.933, 9.499, 13.218], [7.638, 0.006, 9.206], [6.756, 6.504, 13.033], [6.206, 5.725, 11.647], [3.407, 5.007, 6.898], [8.854, 4.558, 8.826], [5.29, 8.954, 17.528], [5.357, 8.448, 6.335], [9.54, 6.356, 15.269], [4.016, 9.436, 6.677], [1.301, 0.174, 11.231], [8.147, 7.855, 6.186], [7.968, 3.675, 6.567], [6.979, 1.038, 6.859], [7.304, 10.127, 7.68], [1.504, 1.57, 12.115], [5.122, 5.659, 10.416], [4.226, 2.598, 15.218], [4.506, 4.257, 7.813], [0.11, 7.644, 7.798], [5.345, 5.358, 8.727], [5.634, 7.838, 13.433], [3.329, 9.028, 8.126], [9.567, 7.525, 5.418], [6.842, 2.643, 7.195], [8.354, 3.552, 11.17], [7.464, 9.808, 13.48], [3.156, 8.854, 11.827], [5.368, 1.46, 15.076], [4.033, 4.567, 10.957], [5.614, 6.54, 17.292], [4.558, 7.172, 10.51], [9.173, 3.086, 12.53], [0.991, 8.587, 13.048], [0.144, 2.497, 12.142], [10.286, 3.563, 23.601], [1.563, 4.215, 18.857], [8.4, 0.513, 17.512], [10.284, 10.253, 22.076], [5.035, 9.135, 21.789], [6.527, 4.79, 19.948], [1.78, 0.585, 19.167], [5.034, 6.413, 21.589], [5.035, 3.884, 21.779], [6.782, 3.564, 23.599], [2.772, 2.566, 19.432], [8.534, 9.138, 21.783], [4.961, 6.233, 19.292], [6.784, 5.002, 22.07], [10.287, 6.369, 23.541], [10.282, 1.12, 23.553], [7.056, 4.155, 16.933], [1.533, 9.134, 21.784], [10.321, 4.658, 19.885], [3.299, 4.974, 20.059], [1.534, 7.661, 23.173], [8.249, 2.7, 18.953], [8.464, 4.695, 15.512], [8.535, 3.888, 21.787], [6.902, 10.348, 19.901], [6.678, 7.485, 19.291], [3.526, 6.324, 15.549], [4.627, 3.233, 19.652], [5.042, 1.162, 21.592], [8.534, 6.416, 21.587], [3.281, 8.809, 23.603], [7.891, 8.121, 16.973], [5.689, 0.764, 16.536], [3.503, 10.412, 20.019], [7.283, 2.06, 17.004], [1.534, 2.414, 23.178], [8.404, 4.596, 19.086], [5.034, 7.662, 23.176], [0.579, 8.497, 16.108], [4.491, 4.44, 18.096], [10.286, 5.0, 22.07], [3.285, 6.367, 23.545], [1.539, 6.411, 21.587], [10.283, 8.811, 23.6], [3.284, 10.248, 22.075], [4.917, 0.155, 18.489], [6.784, 6.37, 23.544], [6.785, 8.812, 23.602], [8.535, 1.168, 21.592], [1.399, 7.554, 19.636], [1.536, 3.881, 21.783], [3.184, 0.604, 17.626], [3.286, 3.561, 23.6], [3.285, 4.999, 22.07], [8.534, 7.666, 23.172], [5.036, 2.416, 23.174], [3.287, 1.119, 23.544], [8.633, 0.755, 19.429], [1.53, 1.161, 21.595], [1.631, 9.145, 18.522], [1.379, 3.613, 16.938], [6.785, 10.254, 22.077], [9.742, 7.414, 17.105], [1.516, 6.187, 18.184], [0.926, 1.132, 16.126], [8.535, 2.415, 23.178], [10.349, 10.388, 20.003], [6.761, 2.331, 15.043], [6.789, 1.121, 23.552], [6.712, 5.526, 14.377], [5.776, 2.009, 18.648], [1.13, 10.079, 14.845], [9.871, 10.405, 13.987], [2.789, 1.938, 16.219], [3.118, 7.318, 13.723], [2.297, 4.508, 12.0], [6.04, 0.634, 10.431], [3.501, 7.518, 19.223], [9.127, 5.442, 17.462], [2.906, 9.063, 15.023], [4.998, 4.743, 15.956], [0.306, 2.045, 18.507], [3.04, 8.019, 16.939], [1.715, 5.915, 12.936], [10.199, 6.596, 13.252], [9.938, 7.592, 19.142], [9.339, 2.9, 16.255], [8.338, 7.876, 20.161]]}, "structure_after_r2SCAN": {"cell_angstrom": [10.5, 10.5, 29.0], "elements": "O O O O O O Si Si O Si Si O Si Si O O O Si O O O O O Si O Si O O O O O O Si O O Si Si Si O Si O O O O Si O O O Si O O Si Si Si O Si O O O Si O Si O O O Si O O O Si O O O Hf O Hf O O Hf O O O O O Hf Hf O O O O O O Hf O Hf O O O O Hf O O O O O O Hf Hf Hf Hf O O Hf O O O Hf Hf O O O Hf O O O Hf Hf Hf O Hf O O O Hf Hf O O Hf O O O O O Hf O Li Dy Li Li O O O Dy O Dy O Dy O O Li", "tags": "0100101101011100000011111000011001011101100101010000111000100011111111112112211222121222121121121111222111121211222221222121222221211211121121111111111111111111", "positions_angstrom": [[6.141, 8.973, 7.692], [8.421, 1.86, 13.246], [9.391, 1.949, 9.452], [10.166, 5.298, 6.646], [1.076, 8.058, 10.397], [6.963, 2.756, 8.805], [8.356, 3.213, 9.595], [6.363, 7.71, 17.564], [1.742, 6.793, 5.874], [4.429, 8.703, 10.814], [8.683, 5.002, 7.252], [8.741, 0.156, 11.453], [8.626, 0.271, 13.083], [0.077, 2.284, 16.746], [5.403, 3.307, 6.847], [3.148, 7.397, 8.051], [1.824, 9.548, 8.375], [3.17, 6.574, 6.646], [3.683, 3.306, 8.825], [4.172, 9.455, 9.441], [5.673, 9.475, 11.506], [4.977, 0.115, 13.824], [8.176, 7.092, 12.625], [3.9, 2.933, 10.43], [5.057, 1.961, 10.741], [0.199, 6.823, 6.396], [8.494, 9.266, 6.968], [4.538, 7.1, 5.918], [6.724, 8.22, 5.397], [2.508, 2.549, 11.248], [1.905, 0.968, 13.524], [7.877, 6.436, 7.031], [0.592, 8.653, 8.962], [9.286, 4.329, 13.493], [10.077, 9.801, 9.446], [9.065, 0.41, 9.924], [1.538, 9.1, 11.6], [5.886, 9.451, 13.164], [7.638, 0.006, 9.206], [6.763, 6.486, 12.971], [6.239, 5.732, 11.566], [3.407, 5.007, 6.898], [8.854, 4.558, 8.826], [5.159, 8.801, 17.376], [5.357, 8.448, 6.335], [9.466, 6.262, 15.207], [4.016, 9.436, 6.677], [1.278, 0.15, 11.203], [8.147, 7.855, 6.186], [7.968, 3.675, 6.567], [6.979, 1.038, 6.859], [7.304, 10.127, 7.68], [1.507, 1.532, 12.097], [5.108, 5.645, 10.402], [4.017, 2.488, 15.082], [4.506, 4.257, 7.813], [0.11, 7.644, 7.798], [5.345, 5.358, 8.727], [5.624, 7.789, 13.366], [3.329, 9.028, 8.126], [9.567, 7.525, 5.418], [6.842, 2.643, 7.195], [8.334, 3.495, 11.175], [7.376, 9.854, 13.505], [3.166, 8.889, 11.803], [5.168, 1.367, 14.924], [4.046, 4.536, 10.963], [5.485, 6.392, 17.139], [4.482, 7.134, 10.523], [9.203, 3.055, 12.516], [0.999, 8.524, 12.99], [0.177, 2.502, 12.081], [10.063, 3.402, 23.408], [1.353, 4.085, 18.688], [8.218, 0.399, 17.322], [10.061, 10.092, 21.883], [4.811, 8.974, 21.596], [6.28, 4.607, 19.762], [1.585, 0.45, 18.95], [4.81, 6.252, 21.396], [4.812, 3.722, 21.586], [6.559, 3.403, 23.406], [2.575, 2.427, 19.212], [8.311, 8.977, 21.59], [4.773, 6.095, 19.117], [6.561, 4.841, 21.877], [10.064, 6.208, 23.348], [10.059, 0.959, 23.36], [6.909, 4.045, 16.801], [1.31, 8.972, 21.591], [10.106, 4.517, 19.712], [3.086, 4.83, 19.859], [1.31, 7.5, 22.98], [8.044, 2.567, 18.781], [8.355, 4.624, 15.422], [8.312, 3.727, 21.594], [6.674, 10.206, 19.696], [6.508, 7.313, 19.154], [3.427, 6.187, 15.392], [4.427, 3.098, 19.449], [4.819, 1.001, 21.399], [8.311, 6.254, 21.394], [3.058, 8.648, 23.41], [7.789, 7.948, 16.878], [5.512, 0.637, 16.355], [3.285, 10.269, 19.823], [7.1, 1.944, 16.828], [1.311, 2.253, 22.985], [8.178, 4.46, 18.936], [4.81, 7.501, 22.983], [0.525, 8.325, 15.958], [4.28, 4.311, 17.893], [10.063, 4.839, 21.877], [3.062, 6.205, 23.352], [1.316, 6.249, 21.394], [10.059, 8.649, 23.407], [3.061, 10.086, 21.882], [4.746, -0.0, 18.317], [6.56, 6.209, 23.351], [6.561, 8.65, 23.409], [8.312, 1.007, 21.399], [1.22, 7.444, 19.513], [1.313, 3.72, 21.59], [3.003, 0.436, 17.427], [3.062, 3.4, 23.407], [3.062, 4.838, 21.877], [8.31, 7.504, 22.979], [4.813, 2.255, 22.981], [3.064, 0.958, 23.351], [8.417, 0.616, 19.246], [1.307, 1.0, 21.402], [1.417, 9.002, 18.356], [1.191, 3.503, 16.755], [6.561, 10.092, 21.884], [9.67, 7.27, 17.026], [1.276, 6.097, 18.001], [0.733, 0.987, 16.06], [8.312, 2.254, 22.986], [10.131, 10.263, 19.803], [6.54, 2.263, 14.863], [6.566, 0.96, 23.359], [6.67, 5.473, 14.27], [5.573, 1.877, 18.456], [1.088, 9.95, 14.788], [9.838, 10.221, 13.896], [2.601, 1.872, 16.111], [3.117, 7.225, 13.594], [2.22, 4.439, 11.916], [6.093, 0.6, 10.469], [3.311, 7.369, 19.054], [8.974, 5.319, 17.351], [2.855, 8.932, 14.919], [4.87, 4.587, 15.805], [0.11, 1.989, 18.372], [2.842, 7.829, 16.804], [1.674, 5.868, 12.808], [10.191, 6.577, 13.248], [9.763, 7.455, 19.062], [9.158, 2.783, 16.099], [8.148, 7.724, 20.011]]}, "notes_on_the_results": {"known_limit": "Where our DFT code holds a lanthanide's 4f shell in the core, it uses pslibrary's PAW files with an added f projector. That projector was set by agreement with VASP, so a repeat in VASP isn't wholly independent. "}, "run_times": ["melt and quench of 2 cells with the learned potential PET-MAD, 64 runs (160 atoms): 2,082 to 7,195 s each on 4 vCPUs (AMD EPYC, Intel Xeon).", "r²SCAN relaxation in our DFT code, 128 runs (160 atoms): 103 to 866 s each on 16 vCPUs (AMD EPYC, Intel Xeon).", "HSE06 single point in our DFT code, 4 runs (160 atoms): 633 to 886 s each on 16 vCPUs (AMD EPYC, Intel Xeon)."]}